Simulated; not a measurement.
{"formula": "Y3RhIr2In2Ge", "space_group": "Amm2", "property": "plasma frequency and Fermi velocity", "method": {"name": "r²SCAN", "program": "The DFT code and BoltzTraP2 26.3.1", "known_error": "In our tests on 28 metals, its plasma frequencies missed the measured ones by 13% in the median and were mostly too high, most of all in the magnets Fe and FeSn, at 1.7 and 2.6 times the measured."}, "notes": ["BoltzTraP2 interpolated the bands from 3536 irreducible k-points. The sums over the Fermi surface are at 300 K, without spin–orbit coupling. The plasma frequency is Drude's, unscreened. All electrons are taken to have one mean free path λ, which isn't calculated. Correlations that make electrons heavier are left out."], "structure": {"cell": {"a": 3.857, "b": 12.906, "c": 7.36}, "sites": [["Y", "2a", 0, 0, 0], ["Y", "4d", 0, 0.2017, 0.3666], ["Rh", "2a", 0, 0, 0.5326], ["Ir", "4e", 0.5, 0.1663, 0.0799], ["In", "4e", 0.5, 0.1233, 0.702], ["Ge", "2b", 0.5, 0, 0.3109]], "relaxed_in": "r²SCAN", "starting_structure": "a calculated one from the Open Quantum Materials Database"}, "values": {"plasma_frequency_eV": 3.23, "rms_fermi_velocity_1e5_m_per_s": 3.61, "resistivity_times_mean_free_path_1e-16_ohm_m2": 18.8, "lowest_plasma_frequency_eV": 2.5, "highest_plasma_frequency_eV": 4.23, "resistivity_times_mean_free_path_along_best_axis_1e-16_ohm_m2": 11.3, "resistivity_times_mean_free_path_along_worst_axis_1e-16_ohm_m2": 29.4}, "ground_state": {"method": "r²SCAN", "program": "dft", "energy_above_hull_meV_per_atom": 30, "magnetic_order": "none"}, "notes_on_the_results": {"notes": ["The plasma frequency is 4.23 eV along a, 2.68 along b and 2.50 along c, with a root mean square of 3.23. On their own k-mesh, these sums have 0.62 states per eV and atom at the Fermi level.", "The resistivity times λ is 11.3 × 10⁻¹⁶ Ω m² along a, 27.6 along b and 29.4 along c, with a harmonic mean of 18.8."]}, "run_times": {"this_property": ["r²SCAN single point with band energies (9 atoms, 240 k-points, bands at 80 k-points): 50 s on 4 vCPUs (AMD EPYC).", "r²SCAN single point with band energies, 10 runs (9 atoms, 240 k-points): from 15 s (bands at 210 k-points) to 51 s (bands at 1,332 k-points) on 16 vCPUs (AMD EPYC), summing to 5.6 min.", "BoltzTraP2, band interpolation and Boltzmann transport, 4 runs (9 atoms): from 5 s (6 bands, 80 irreducible k-points) to 15 s (7 bands, 1,332 irreducible k-points) on 4 vCPUs, summing to 35 s.", "BoltzTraP2, band interpolation and Boltzmann transport (9 atoms, 7 bands, 3,536 irreducible k-points): 29 s on 32 vCPUs (AMD EPYC).", "Together these used 1.8 vCPU-hours."]}}